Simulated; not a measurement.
{"formula": "CoV2O6", "space_group": "C2/c", "property": "band gap and magnetic moments under pressure", "method": {"name": "r²SCAN+U (U = 2.3 eV on Co and 1 eV on V), from cells of slightly less and more volume with the shape and atoms relaxed, at 0 K", "program": "dft", "known_error": "In our tests of r²SCAN on nine mostly stiff crystals without moments, the gap's dE/d ln V was on average 1.0 eV from the measured one and its dE/dP 7 meV per GPa, though a soft crystal's error per GPa can be many times that, and those tests say nothing of a magnet's slopes."}, "notes": ["The remaining notes are on the crystal's structure and ground state.", "In our tests on oxides, the gap in r²SCAN with a U missed measured ones by 0.5 eV on average, and was about as often too wide as too narrow.", "r²SCAN+U can choose the wrong magnetic order, or give one to a crystal that really has none."], "caution": "The crystal's structure or ground state is in some doubt; see the notes after the results.", "values": {"gap_slope_with_pressure_meV_per_GPa": -25.7, "gap_slope_with_log_volume_eV": 1.7, "least_direct_gap_slope_with_log_volume_eV": 1.68, "log_moment_slope_with_log_volume": -0.03, "hydrostatic_bulk_modulus_GPa": 66.0}, "structure": {"cell": {"a": 9.936, "b": 8.926, "c": 5.78, "beta": 110.71}, "sites": [["Co", "4e", 0, 0.0868, 0.25], ["V", "8f", 0.2048, 0.4084, 0.2406], ["O", "8f", 0.1143, 0.0819, 0.6432], ["O", "8f", 0.1404, 0.4919, 0.9448], ["O", "8f", 0.148, 0.2338, 0.2215]], "relaxed_in": "r²SCAN+U (U = 2.3 eV on Co and 1 eV on V)", "starting_structure": "a calculated one from the Alexandria database"}, "ground_state": {"method": "r²SCAN+U", "program": "dft", "energy_above_hull_meV_per_atom": 0, "band_gap_eV": 2.39, "magnetic_order": "ferromagnetic", "kind_of_order_is_decided_in_this_method": false}, "notes_on_the_results": {"notes": ["With 2% less and more volume (steps of 0.02 in ln V), and the shape and atoms relaxed, in the same magnetic order, the pressure changes by +1.37 and −1.27 GPa, which is a bulk modulus of 66.0 GPa. Each 1% of volume changes a by 0.26%, b by 0.45% and c by 0.25%, and the angles too.", "The r²SCAN+U gap changes by −31 meV when squeezed and by +37 meV when stretched, so dE/d ln V is 1.70 eV and dE/dP is −25.7 meV per GPa.", "The least direct gap changes by −33 meV when squeezed and by +35 meV when stretched, so its dE/d ln V is 1.68 eV and its dE/dP is −25.4 meV per GPa.", "The integral of the spin density's size, which is 0.34 μB per atom, changes by +0.06% when squeezed and by −0.06% when stretched, so d ln m/d ln V is −0.03. The net moment doesn't change.", "The remaining notes are on the crystal's structure and ground state.", "The magnetic order is undecided, since the lowest states are too close to rank with confidence.", "The gap depends on the order: in r²SCAN+U and on the same k-points, another state, with opposed spins and no net moment, has a gap that is 0.07 eV wider."]}, "run_times": {"this_property": ["r²SCAN+U relaxation in a fixed cell, 9 runs (18 atoms, 168 k-points, spin-polarised): from 19 s (2 steps) to 66 s (5 steps) on 16 vCPUs (AMD EPYC), summing to 6.7 min.", "r²SCAN+U single point with band energies, 3 runs (18 atoms, 168 k-points, bands at 62 k-points, spin-polarised): 15 to 26 s each on 16 vCPUs (AMD EPYC), summing to 66 s.", "Together these used 2.1 vCPU-hours."]}}